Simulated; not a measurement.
{"formula": "La10OSe14", "space_group": "I4_1/acd", "property": "relaxed structure and ground state", "method": {"name": "r²SCAN", "program": "dft", "in_general": "The crystal is relaxed with density functional theory in a plane-wave PAW code, using r²SCAN, a meta-GGA functional, with spin. DFT starts from a learned potential's guess (PET-MAD or PET-OMat) where that lies near the starting structure, and from the starting structure too where the guess goes far. A few collinear magnetic orders are tried wherever a moment survives, and the relaxation keeps the starting symmetry unless such an order lowers it. All this is at 0 K, for perfectly ordered crystals, without zero-point energy, spin–orbit coupling, a Hubbard U or long-range dispersion forces."}, "structure": {"origin_choice": 2, "cell": {"a": 16.002, "c": 21.167}, "sites": [["La", "16f", 0.1343, 0.3843, 0.125], ["La", "32g", 0.0055, 0.3793, 0.3098], ["La", "32g", 0.1291, 0.0277, 0.0471], ["O", "8a", 0, 0.25, 0.375], ["Se", "16e", 0.3532, 0, 0.25], ["Se", "32g", 0.0231, 0.1182, 0.5019], ["Se", "32g", 0.0383, 0.0709, 0.172], ["Se", "32g", 0.1568, 0.0718, 0.907]], "relaxed_in": "r²SCAN", "starting_structure": "a measured one from the Crystallography Open Database", "before_relaxation": {"space_group": "I4_1/acd", "origin_choice": 2, "cell": {"a": 15.92, "c": 21.065}, "sites": [["La", "16f", 0.1333, 0.3833, 0.125], ["La", "32g", 0.0043, 0.3796, 0.3096], ["La", "32g", 0.13, 0.0269, 0.0472], ["O", "8a", 0, 0.25, 0.375], ["Se", "16e", 0.3552, 0, 0.25], ["Se", "32g", 0.0219, 0.1187, 0.5012], ["Se", "32g", 0.0391, 0.071, 0.1717], ["Se", "32g", 0.1578, 0.0705, 0.9073]]}}, "values": {"volume_Å3_per_atom": 27.1, "density_g_per_cm3": 6.15, "formation_energy_eV_per_atom": -2.453, "cohesive_energy_eV_per_atom": 5.55, "band_gap_eV": 1.91, "least_direct_gap_eV": 1.93, "magnetic_order": "none"}, "measured": ["The calculation began from the structure of COD 1508488 (Weber et al., Crystals, 2012, doi:10.3390/cryst2031136)."], "notes_on_the_results": {"notes": ["Relaxed La₁₀OSe₁₄: space group I4_1/acd, 100 atoms in the primitive cell, 27.10 Å³ per atom, 6.15 g/cm³", "Neighbours: La1 has 8 Se at 3.02 to 3.24 Å. La2 has 1 O at 2.49 Å and 7 Se at 2.95 to 3.53 Å [1 more Se at 4.09 Å]. La3 has 8 Se (7 at 2.99 to 3.13 and 1 at 3.63 Å) and 1 La at 3.91 Å [distorted LaSe₈ triangular dodecahedron]. O has 4 La at 2.49 Å. Se1 has 6 La (2 at 3.02, 2 at 3.23 and 2 at 3.24 Å). Se2 has 5 La at 2.95 to 3.53 Å. Se3 has 5 La at 3.02 to 3.17 Å. Se4 has 6 La at 3.05 to 3.63 Å.", "Formation energy: −2.453 eV per atom, from double hcp La (space group P6_3/mmc), O₂ molecules and trigonal Se (space group P3_121).", "Magnetism: no moments survive from a start with parallel spins.", "Band gap (r²SCAN): 1.91 eV, indirect, from Γ to a point near k = (0, 0, 0.33). At their nearest, the two edges' k-points lie 0.10 Å⁻¹ apart. The least direct gap is 1.93 eV, at Γ. Here k is in the reciprocal axes of the conventional cell."]}, "run_times": {"this_calculation": ["The learned potential PET-MAD, first guess at the structure, which DFT may not use (100 atoms): 20 s on 4 vCPUs (AMD EPYC).", "r²SCAN single point, 2 runs (100 atoms): 66 s (16 k-points) and 96 s (4 k-points, spin-polarised) on 16 vCPUs (AMD EPYC).", "r²SCAN relaxation (100 atoms, 4 k-points, 6 steps): 85 s on 16 vCPUs (AMD EPYC).", "r²SCAN single point with band energies, 2 runs (100 atoms, 4 k-points): 2.4 min (bands at 14 k-points) and 3.6 min (bands at 25 k-points) on 16 vCPUs.", "Together these used 2.7 vCPU-hours."]}}